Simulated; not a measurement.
{"formula": "Ti2AlSi2", "space_group": "P4/mbm", "property": "plasma frequency and Fermi velocity", "method": {"name": "r²SCAN", "program": "The DFT code and BoltzTraP2 26.3.1", "known_error": "In our tests on 28 metals, its plasma frequencies missed the measured ones by 13% in the median and were mostly too high, most of all in the magnets Fe and FeSn, at 1.7 and 2.6 times the measured."}, "notes": ["BoltzTraP2 interpolated the bands from 140 irreducible k-points. The sums over the Fermi surface are at 300 K, without spin–orbit coupling. The plasma frequency is Drude's, unscreened. All electrons are taken to have one mean free path λ, which isn't calculated. Correlations that make electrons heavier are left out.", "These are the figures of the magnetic order that is given, and can change much with that order."], "caution": "The crystal's structure or ground state is in some doubt; see the notes after the results.", "values": {"plasma_frequency_eV": 3.03, "rms_fermi_velocity_1e5_m_per_s": 3.26, "resistivity_times_mean_free_path_1e-16_ohm_m2": 18.8, "lowest_plasma_frequency_eV": 2.92, "highest_plasma_frequency_eV": 3.24, "resistivity_times_mean_free_path_along_best_axis_1e-16_ohm_m2": 16.8, "resistivity_times_mean_free_path_along_worst_axis_1e-16_ohm_m2": 20.0, "spin_polarisation_of_current_percent": 20}, "structure": {"cell": {"a": 6.475, "c": 3.538}, "sites": [["Ti", "4g", 0.1687, 0.6687, 0], ["Al", "2b", 0, 0, 0.5], ["Si", "4h", 0.371, 0.871, 0.5]], "relaxed_in": "r²SCAN", "starting_structure": "a calculated one from the Alexandria database"}, "ground_state": {"method": "r²SCAN", "program": "dft", "energy_above_hull_meV_per_atom": 71, "magnetic_order": "ferromagnetic"}, "notes_on_the_results": {"notes": ["The plasma frequency is 2.92 eV in the ab plane and 3.24 along c, with a root mean square of 3.03.", "The resistivity times λ is 20.0 × 10⁻¹⁶ Ω m² in the ab plane and 16.8 along c, with a harmonic mean of 18.8.", "The mean plasma frequency is 2.35 eV for the majority spin and 1.92 eV for the minority spin, which add in squares. In these sums the two spins have 0.25 and 0.24 states per eV and atom, with root-mean-square velocities of 3.53 and 2.94 × 10⁵ m/s. With one relaxation time, the current's spin polarisation is 20%, in favour of the majority spin.", "The remaining notes are on the crystal's structure and ground state.", "DFT often gives a metal weak moments that the real one lacks, so this one's may not be real."]}, "run_times": {"this_property": ["r²SCAN single point with band energies, 3 runs (10 atoms, 576 k-points, spin-polarised): from 13 s (bands at 60 k-points) to 37 s (bands at 320 k-points) on 16 vCPUs (Intel Xeon), summing to 71 s.", "BoltzTraP2, band interpolation and Boltzmann transport, 2 runs (10 atoms, 12 bands): 6 s (60 irreducible k-points) and 6 s (140 irreducible k-points) on 4 vCPUs (AMD EPYC).", "Together these used 20 vCPU-minutes."]}}